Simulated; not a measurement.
{"formula": "YUC2", "space_group": "R-3m", "property": "Bader charges", "method": {"name": "r²SCAN, with Bader's analysis of the density", "program": "our DFT code", "known_error": "In our tests on over 100 crystals, our DFT code's and VASP's mean charges of an element differed by 0.01 e in the median, and by about 0.3 e at most, in perchlorates, where our DFT code's match a calculation with all the electrons."}, "notes": ["A Bader charge is not an oxidation state: in a salt it's usually smaller, and in an alloy it also counts how the atoms share the space.", "Our own script averages the atoms' charges, and gives any maximum of the density on a bond between two like atoms of a non-metal or metalloid to those atoms.", "Electrons between the atoms, as in an electride, count as an atom's unless the density has a maximum there.", "The values leave out spin–orbit coupling.", "The remaining notes are on the crystal's structure and ground state.", "A partly filled 5f shell has several states in r²SCAN, and a calculation can end in one that is up to 0.1 eV per atom above the lowest, with another gap and another ranking of the magnetic orders. In our tests, r²SCAN's volumes for metals with moments on uranium ran from 4% too small to 7% too large. In our tests against measurement, r²SCAN bound uranium's carbides too weakly, by 0.05 to 0.3 eV per atom, and most where they have least carbon.", "DFT can miss strong correlation in the 5f bands of uranium, so the real states at the Fermi level may be quite different.", "r²SCAN can give a metal moments that are too large, or that the real one lacks, and can choose the wrong order."], "caution": "The crystal's structure or ground state is in some doubt; see the notes after the results.", "values": {"mean_charges_e": {"Y": 1.83, "U": 2.0, "C": -1.92}, "mean_basin_volumes_Å3": {"Y": 14.3, "U": 17.5, "C": 16.4}}, "structure": {"cell": {"a": 3.589, "c": 17.323}, "sites": [["Y", "3a", 0, 0, 0], ["U", "3b", 0, 0, 0.5], ["C", "6c", 0, 0, 0.2399]], "relaxed_in": "r²SCAN", "starting_structure": "a calculated one from the Alexandria database"}, "ground_state": {"method": "r²SCAN", "program": "our DFT code", "energy_above_hull_meV_per_atom": 0, "magnetic_order": "antiferromagnetic"}, "notes_on_the_results": {"notes": ["The remaining notes are on the crystal's structure and ground state.", "The ground state's moments on uranium are the spins alone, without the orbital moments that spin–orbit coupling brings. The real moments on uranium, and their order, may be quite different, and in many such metals they vanish."]}, "run_times": {"this_property": ["Our DFT code, r²SCAN single point with Bader charges (16 atoms, 1,000 k-points, spin-polarised): 4.2 min on 16 vCPUs (Intel Xeon)."]}}